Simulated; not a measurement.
{"material": "RhBi on InAlAs₂(001)", "family": "metallic compounds on III–V and II–VI semiconductors", "design": {"semiconductor": "InAlAs2", "face": "(001)", "contact": "RhBi"}, "name": "RhBi on InAlAs₂(001)", "semiconductor": "InAlAs2", "semiconductor_face": "(001)", "contact": "RhBi", "contact_structure": "relaxed from COD 9008914", "contact_space_group": "P6_3/mmc", "spin": "none, so any magnetic order is left out", "terminating_element": null, "segregated_element": null, "method": "Periodic cells of alternating semiconductor and contact, each with two interfaces and its own orientation of the contact, which takes the strain. The learned potential PET-MAD chose each cell's endings and arrangement. Our DFT code then relaxed all but the semiconductor's middle in r²SCAN (with that build's own PAW datasets, at 480 eV). That build's own runs of the bulk crystals set its energies and levels against tables of the crystals' lattices, energies of formation and HSE06 band edges. Those tables and the comparison with measurements were made beforehand, with older builds of our DFT code. A barrier joins r²SCAN's Fermi level to the bulk's HSE06 band edges through the electrostatic potential in that middle, with spin–orbit coupling in the valence edge. It and the interface energy are means of the cell's two interfaces. The interface energy is against the bulk semiconductor and the strained contact, whose strain energy is the learned potential's, at the chemical potentials given, which are in the middle of any range that is left free, and against the pure element for any added atoms. That with no reservoir has each cell at the potentials that favour it least, of those that the two crystals allow with the difference between the two mixed elements held as given. A relaxation has settled once its forces are under 0.12 eV/Å and the next step promises under 0.03 eV, or once they are under 0.35 eV/Å and two steps have gained under 0.03 eV.", "check_against_measurements": {"summary": "This method failed its comparison with measurements on such contacts. Against 47 published barriers of cleanly laid contacts on III–V crystals, nearly all pure metals and two on an antimony-covered face, it was 0.30 eV off (root mean square), and 0.19 eV too low on average. The difference between two contacts on one crystal was 0.22 eV off, which is worse than the 0.17 eV of predicting none, though the difference between two semiconductors under one metal did beat that. These compounds, the ordered alloys and interface energies are unchecked. So these values are this method's, and aren't known to be a real contact's.", "properties": {}}, "notes": ["arsenic's chemical potential is against its layers as r²SCAN relaxed them, which lie much further apart than in grey arsenic", "every interface is clean and at 0 K; the search lets the outer 3 to 4 Å of each crystal mix, which for a reactive metal can take up most or all of the contact, as that may be only 11 Å thick", "the search is short and can miss the lowest arrangement, and the barriers have no image lowering or band bending", "the k-mesh is shifted to leave out the zone's centre, so states at a band's very edge aren't sampled; a negative barrier means that the Fermi level lies in the band, and its size is rough", "VASP supplied the band edges' small steps from the k-mesh to the true extrema, and the spin–orbit shift", "the two mixed elements' chemical potentials differ as the energies of formation of InAs and AlAs do, or as nearly as the contact allows", "InAlAs₂ is an ordered crystal, which stands for the alloy with equal parts"], "caution": "Some of these results are doubtful; see the notes after them.", "electron_barrier_eV": 0.65, "hole_barrier_eV": 0.71, "hse06_band_gap_eV": 1.36, "interface_energy_J_per_m2": 0.58, "interface_energy_with_no_reservoir_J_per_m2": 0.86, "values_are": "means over the cells", "cells_without_a_result": 0, "barrier_standard_error_eV": 0.1, "barrier_standard_error_is": "from the 0.14 eV by which such a contact's cells usually scatter", "chemical_potentials_against_the_elements_eV": {"In": -0.37, "Al": -0.85, "As": -0.37, "Rh": -0.19, "Bi": -0.19}, "cells": [{"contact_face": "(10-10)", "contact_strains_percent": [3.2, -5.1], "area_angstrom2": 69.1, "formula": "Al16As36Bi18In16Rh25", "electron_barrier_eV": 0.7, "hole_barrier_eV": 0.66, "interface_energy_J_per_m2": 0.53, "k_mesh": [4, 2, 1], "largest_force_eV_per_angstrom": 0.097, "relaxation_settled": true, "thickest_mixed_layer_angstrom": 2.0, "contact_atoms": 43, "contact_atoms_over_3.6_angstrom_from_the_semiconductors": 24, "structure_from_the_learned_potential": {"lattice_angstrom": [[4.156, 4.156, 0.0], [-8.311, 8.311, 0.0], [0.841, 2.783, 37.038]], "species": ["Bi", "Bi", "Bi", "Bi", "Bi", "Bi", "Rh", "Rh", "Rh", "Rh", "Rh", "Rh", "As", "As", "As", "As", "In", "In", "Rh", "In", "In", "As", "As", "As", "As", "Al", "Al", "Al", "Al", "As", "As", "As", "As", "In", "In", "In", "In", "As", "As", "As", "As", "Al", "Al", "Al", "Al", "As", "As", "As", "As", "In", "In", "In", "In", "As", "As", "As", "As", "Al", "Al", "Al", "Al", "As", "As", "As", "As", "In", "In", "In", "In", "As", "As", "As", "As", "Rh", "Al", "As", "Rh", "Al", "As", "Al", "Al", "As", "As", "Rh", "Rh", "Rh", "Rh", "Bi", "Bi", "Bi", "Bi", "Bi", "Bi", "Rh", "Rh", "Rh", "Rh", "Rh", "Rh", "Bi", "Bi", "Bi", "Bi", "Bi", "Bi", "Rh", "Rh", "Rh", "Rh", "Rh", "Rh"], "cartesian_positions_angstrom": [[-5.04, 10.369, -15.41], [0.579, 4.935, -15.424], [-2.175, 7.737, -15.346], [-2.875, 4.241, -14.274], [-0.092, 1.521, -14.287], [-5.624, 7.009, -14.264], [-4.004, 11.516, -13.133], [1.499, 5.938, -12.987], [-1.224, 8.646, -12.836], [-5.933, 9.583, -12.808], [-0.4, 3.845, -12.827], [-3.224, 6.658, -12.666], [-0.848, 6.156, -12.258], [2.044, 3.7, -12.154], [-3.53, 9.195, -12.106], [-3.93, 5.041, -11.002], [-6.743, 7.909, -10.955], [-2.008, 2.778, -10.587], [-2.029, 9.667, -10.202], [2.136, 2.283, -9.944], [-2.143, 7.027, -9.744], [0.166, 6.265, -8.683], [-0.138, 2.134, -8.686], [-3.926, 10.336, -8.65], [-4.422, 6.19, -8.491], [0.048, 8.25, -7.207], [-4.21, 8.336, -7.209], [0.011, 0.017, -7.32], [0.024, 4.197, -7.303], [-2.086, 8.286, -5.906], [-6.278, 8.335, -5.895], [2.099, 4.143, -5.94], [-2.026, 4.168, -5.896], [-2.078, 6.233, -4.298], [-6.233, 6.233, -4.298], [2.078, 2.078, -4.298], [2.078, 6.233, -4.298], [0.0, 6.233, -2.695], [-4.156, 6.233, -2.695], [-4.156, 10.389, -2.695], [0.0, 2.078, -2.695], [0.0, 8.311, -1.348], [-4.156, 8.311, -1.348], [0.0, 0.0, -1.348], [0.0, 4.156, -1.348], [-2.078, 8.311, 0.0], [-6.233, 8.311, 0.0], [2.078, 4.156, 0.0], [-2.078, 4.156, 0.0], [-2.078, 6.233, 1.603], [-6.233, 6.233, 1.603], [2.078, 2.078, 1.603], [2.078, 6.233, 1.603], [0.0, 6.233, 3.206], [-4.156, 6.233, 3.206], [-4.156, 10.389, 3.206], [0.0, 2.078, 3.206], [0.0, 8.311, 4.554], [-4.156, 8.311, 4.554], [0.0, 0.0, 4.554], [0.0, 4.156, 4.554], [-2.083, 8.259, 5.886], [-6.232, 8.282, 5.929], [2.078, 4.192, 5.892], [-2.078, 4.179, 5.907], [-6.186, 10.419, 7.478], [-2.044, 2.113, 7.511], [-2.098, 10.302, 7.507], [-2.149, 6.227, 7.553], [-0.011, 6.149, 9.092], [-4.146, 10.365, 9.125], [0.056, 2.196, 9.163], [-4.219, 6.15, 9.22], [-7.613, 8.351, 10.353], [-5.024, 8.318, 10.35], [0.079, 8.2, 10.607], [0.305, 4.262, 10.625], [-1.806, 3.08, 11.122], [2.674, 4.032, 11.335], [1.143, 2.042, 11.736], [-3.119, 10.849, 11.97], [-3.387, 8.491, 12.245], [-0.816, 5.49, 12.326], [1.554, 5.577, 12.774], [-1.115, 7.755, 12.867], [-5.862, 8.466, 12.817], [-0.472, 3.309, 13.254], [0.054, 0.801, 14.295], [-5.363, 6.155, 14.326], [-2.919, 3.619, 14.471], [-4.934, 9.614, 15.254], [-1.995, 7.086, 15.438], [0.78, 4.288, 15.485], [0.369, 6.629, 16.834], [-2.552, 9.537, 16.601], [3.257, 3.744, 16.605], [-1.762, 4.636, 16.732], [-4.425, 7.265, 16.682], [1.07, 1.82, 16.737], [-1.317, 2.146, 17.968], [-4.251, 4.884, 18.012], [-6.831, 7.74, 17.996], [-0.742, 5.557, 19.135], [-3.464, 8.395, 19.044], [2.187, 2.902, 19.044], [-1.056, 8.062, 20.408], [-3.728, 10.775, 20.384], [1.724, 5.306, 20.326], [-3.144, 5.99, 20.331], [-5.884, 8.798, 20.369], [-0.239, 3.132, 20.392]]}, "structure_relaxed_in_r2scan": {"lattice_angstrom": [[4.156, 4.156, 0.0], [-8.311, 8.311, 0.0], [0.905, 2.82, 36.962]], "species": ["Bi", "Bi", "Bi", "Bi", "Bi", "Bi", "Rh", "Rh", "Rh", "Rh", "Rh", "Rh", "As", "As", "As", "As", "In", "In", "Rh", "In", "In", "As", "As", "As", "As", "Al", "Al", "Al", "Al", "As", "As", "As", "As", "In", "In", "In", "In", "As", "As", "As", "As", "Al", "Al", "Al", "Al", "As", "As", "As", "As", "In", "In", "In", "In", "As", "As", "As", "As", "Al", "Al", "Al", "Al", "As", "As", "As", "As", "In", "In", "In", "In", "As", "As", "As", "As", "Rh", "Al", "As", "Rh", "Al", "As", "Al", "Al", "As", "As", "Rh", "Rh", "Rh", "Rh", "Bi", "Bi", "Bi", "Bi", "Bi", "Bi", "Rh", "Rh", "Rh", "Rh", "Rh", "Rh", "Bi", "Bi", "Bi", "Bi", "Bi", "Bi", "Rh", "Rh", "Rh", "Rh", "Rh", "Rh"], "cartesian_positions_angstrom": [[-5.132, 10.288, -15.396], [0.549, 4.917, -15.397], [-2.25, 7.672, -15.362], [-2.893, 4.245, -14.291], [-0.129, 1.482, -14.2], [-5.739, 6.922, -14.317], [-4.027, 11.468, -13.138], [1.275, 6.035, -12.967], [-1.149, 8.424, -12.866], [-5.818, 9.429, -12.795], [-0.432, 3.828, -12.894], [-3.428, 6.721, -12.906], [-1.066, 6.054, -12.101], [2.009, 3.72, -12.22], [-3.438, 9.123, -12.105], [-3.933, 5.124, -11.092], [-6.72, 7.844, -10.953], [-2.013, 2.776, -10.624], [-2.008, 9.596, -10.186], [2.142, 2.286, -10.034], [-2.02, 6.912, -9.652], [0.29, 6.285, -8.569], [-0.121, 2.148, -8.704], [-3.927, 10.361, -8.674], [-4.381, 6.207, -8.506], [0.074, 8.287, -7.173], [-4.213, 8.351, -7.231], [0.02, 0.028, -7.329], [0.051, 4.182, -7.278], [-2.087, 8.299, -5.917], [-6.271, 8.34, -5.895], [2.122, 4.139, -5.929], [-2.0, 4.176, -5.874], [-2.078, 6.233, -4.298], [-6.233, 6.233, -4.298], [2.078, 2.078, -4.298], [2.078, 6.233, -4.298], [0.0, 6.233, -2.695], [-4.156, 6.233, -2.695], [-4.156, 10.389, -2.695], [0.0, 2.078, -2.695], [0.0, 8.311, -1.348], [-4.156, 8.311, -1.348], [0.0, 0.0, -1.348], [0.0, 4.156, -1.348], [-2.078, 8.311, 0.0], [-6.233, 8.311, 0.0], [2.078, 4.156, 0.0], [-2.078, 4.156, 0.0], [-2.078, 6.233, 1.603], [-6.233, 6.233, 1.603], [2.078, 2.078, 1.603], [2.078, 6.233, 1.603], [0.0, 6.233, 3.206], [-4.156, 6.233, 3.206], [-4.156, 10.389, 3.206], [0.0, 2.078, 3.206], [0.0, 8.311, 4.554], [-4.156, 8.311, 4.554], [0.0, 0.0, 4.554], [0.0, 4.156, 4.554], [-2.086, 8.259, 5.88], [-6.238, 8.271, 5.934], [2.075, 4.201, 5.89], [-2.081, 4.183, 5.916], [-6.196, 10.423, 7.465], [-2.05, 2.11, 7.526], [-2.115, 10.287, 7.52], [-2.162, 6.239, 7.565], [-0.026, 6.162, 9.115], [-4.178, 10.363, 9.112], [0.046, 2.226, 9.174], [-4.235, 6.141, 9.23], [-7.592, 8.37, 10.281], [-5.028, 8.306, 10.37], [0.086, 8.194, 10.636], [0.342, 4.272, 10.625], [-1.78, 3.126, 11.159], [2.702, 4.0, 11.376], [1.157, 2.01, 11.733], [-3.178, 10.906, 11.994], [-3.344, 8.509, 12.197], [-0.808, 5.511, 12.326], [1.587, 5.589, 12.757], [-1.092, 7.801, 12.893], [-5.821, 8.483, 12.824], [-0.419, 3.315, 13.253], [0.059, 0.78, 14.278], [-5.308, 6.187, 14.305], [-2.883, 3.614, 14.472], [-4.874, 9.655, 15.258], [-1.96, 7.066, 15.432], [0.805, 4.318, 15.466], [0.434, 6.604, 16.877], [-2.498, 9.533, 16.585], [3.258, 3.807, 16.642], [-1.744, 4.644, 16.728], [-4.378, 7.265, 16.68], [1.074, 1.842, 16.685], [-1.255, 2.187, 17.968], [-4.243, 4.875, 17.965], [-6.794, 7.753, 17.918], [-0.743, 5.505, 19.119], [-3.429, 8.396, 18.998], [2.171, 2.903, 19.01], [-1.008, 8.012, 20.323], [-3.735, 10.771, 20.254], [1.72, 5.332, 20.24], [-3.153, 5.998, 20.264], [-5.896, 8.796, 20.288], [-0.192, 3.122, 20.441]]}}, {"contact_face": "(10-11)", "contact_strains_percent": [6.1, -2.3], "area_angstrom2": 86.3, "formula": "Al20As40Bi29In25Rh25", "electron_barrier_eV": 0.6, "hole_barrier_eV": 0.76, "interface_energy_J_per_m2": 0.63, "k_mesh": [4, 4, 1], "largest_force_eV_per_angstrom": 0.072, "relaxation_settled": true, "thickest_mixed_layer_angstrom": 0.0, "contact_atoms": 54, "contact_atoms_over_3.6_angstrom_from_the_semiconductors": 36, "structure_from_the_learned_potential": {"lattice_angstrom": [[4.156, 8.311, 0.0], [-8.311, 4.156, 0.0], [2.324, 0.221, 39.67]], "species": ["Rh", "Rh", "Rh", "Bi", "Bi", "Bi", "Rh", "Rh", "Rh", "Bi", "Bi", "Bi", "Rh", "Bi", "Rh", "Rh", "Bi", "Bi", "In", "In", "In", "In", "In", "As", "As", "As", "As", "As", "Al", "Al", "Al", "Al", "Al", "As", "As", "As", "As", "As", "In", "In", "In", "In", "In", "As", "As", "As", "As", "As", "Al", "Al", "Al", "Al", "Al", "As", "As", "As", "As", "As", "In", "In", "In", "In", "In", "As", "As", "As", "As", "As", "Al", "Al", "Al", "Al", "Al", "As", "As", "As", "As", "As", "In", "In", "In", "In", "In", "As", "As", "As", "As", "As", "Al", "Al", "Al", "Al", "Al", "As", "As", "As", "As", "As", "In", "In", "In", "In", "In", "Bi", "Bi", "Bi", "Bi", "Bi", "Rh", "Rh", "Rh", "Rh", "Rh", "Bi", "Rh", "Rh", "Bi", "Bi", "Bi", "Bi", "Bi", "Rh", "Rh", "Rh", "Bi", "Bi", "Bi", "Rh", "Rh", "Rh", "Bi", "Bi", "Bi", "Rh", "Rh", "Rh", "Bi", "Bi", "Bi"], "cartesian_positions_angstrom": [[0.328, 2.686, -15.681], [-3.779, 8.247, -15.573], [0.386, 9.587, -15.638], [-2.278, 10.595, -15.462], [1.902, 5.009, -15.331], [-2.308, 3.65, -15.317], [-7.239, 4.609, -14.16], [1.228, 7.368, -14.115], [-3.049, 5.993, -14.088], [0.14, 2.79, -12.972], [0.305, 9.755, -12.888], [-3.756, 8.357, -12.821], [-2.302, 10.678, -12.705], [-0.672, 6.19, -12.537], [1.887, 4.892, -12.44], [-2.349, 3.858, -12.366], [-5.046, 4.745, -12.392], [3.368, 7.527, -12.365], [-6.117, 6.925, -10.509], [-2.095, 10.394, -10.177], [-2.087, 2.39, -10.197], [-2.171, 5.531, -10.113], [2.065, 5.902, -10.025], [0.119, 2.107, -8.785], [-4.22, 6.316, -8.674], [-0.004, 10.364, -8.591], [-0.077, 6.208, -8.562], [-4.13, 10.396, -8.514], [-4.216, 4.193, -7.284], [-4.11, 8.312, -7.201], [0.026, 0.079, -7.302], [0.004, 4.107, -7.259], [0.004, 8.298, -7.226], [-6.25, 4.167, -5.906], [-6.226, 8.298, -5.904], [2.108, 8.323, -5.931], [-2.105, 4.154, -5.938], [-2.05, 8.309, -5.873], [-2.078, 10.389, -4.298], [-6.233, 6.233, -4.298], [2.078, 6.233, -4.298], [-2.078, 2.078, -4.298], [-2.078, 6.233, -4.298], [-4.156, 2.078, -2.695], [-4.156, 6.233, -2.695], [-4.156, 10.389, -2.695], [0.0, 2.078, -2.695], [-0.0, 6.233, -2.695], [-4.156, 4.156, -1.348], [-4.156, 8.311, -1.348], [0.0, 0.0, -1.348], [0.0, 4.156, -1.348], [0.0, 8.311, -1.348], [-6.233, 4.156, 0.0], [-6.233, 8.311, 0.0], [2.078, 8.311, 0.0], [-2.078, 4.156, 0.0], [-2.078, 8.311, 0.0], [-2.078, 10.389, 1.603], [-6.233, 6.233, 1.603], [2.078, 6.233, 1.603], [-2.078, 2.078, 1.603], [-2.078, 6.233, 1.603], [-4.156, 2.078, 3.206], [-4.156, 6.233, 3.206], [-4.156, 10.389, 3.206], [0.0, 2.078, 3.206], [-0.0, 6.233, 3.206], [-4.156, 4.156, 4.554], [-4.156, 8.311, 4.554], [0.0, 0.0, 4.554], [0.0, 4.156, 4.554], [0.0, 8.311, 4.554], [-6.238, 4.135, 5.902], [-6.233, 8.296, 5.908], [2.077, 8.311, 5.902], [-2.074, 4.166, 5.902], [-2.078, 8.301, 5.912], [-2.072, 2.088, 7.491], [2.077, 6.229, 7.493], [-6.242, 6.207, 7.502], [-2.118, 10.375, 7.517], [-2.051, 6.23, 7.526], [-4.163, 2.08, 9.082], [-4.153, 6.211, 9.102], [-0.008, 2.059, 9.118], [-4.193, 10.385, 9.148], [0.037, 6.213, 9.144], [-4.226, 8.277, 10.453], [0.051, 8.331, 10.43], [-4.161, 4.135, 10.445], [0.061, 4.12, 10.489], [4.107, 8.313, 10.5], [-2.08, 8.305, 11.688], [-2.061, 4.038, 11.785], [-6.24, 4.252, 11.807], [-6.215, 8.148, 11.94], [2.033, 8.356, 11.924], [-2.139, 6.2, 13.231], [-2.132, 10.406, 13.241], [1.966, 6.166, 13.466], [-1.673, 2.102, 13.637], [-6.403, 6.09, 13.793], [-3.99, 8.147, 15.199], [0.006, 4.672, 15.318], [-4.133, 3.677, 15.273], [3.808, 7.551, 15.446], [-0.39, 8.147, 15.585], [-2.219, 6.158, 15.826], [0.004, 1.94, 15.658], [-2.17, 10.284, 15.815], [-5.232, 5.932, 16.304], [-4.363, 10.492, 17.882], [-1.821, 2.569, 17.737], [-0.372, 4.974, 17.964], [-4.538, 3.527, 17.946], [-5.96, 8.133, 17.918], [-7.069, 4.648, 18.067], [-3.071, 5.862, 18.35], [1.298, 7.239, 18.258], [-1.799, 9.447, 18.265], [-3.751, 8.237, 19.699], [0.591, 9.642, 19.537], [0.384, 2.722, 19.519], [-4.481, 3.613, 20.819], [-0.333, 5.02, 20.833], [-4.516, 10.608, 20.784], [-2.979, 5.987, 21.113], [1.171, 7.382, 21.056], [-7.103, 4.624, 20.991], [-5.661, 6.989, 21.23], [-1.41, 8.312, 21.351], [-1.408, 1.45, 21.226], [-2.228, 10.665, 22.499], [-2.22, 3.745, 22.543], [1.933, 5.159, 22.549], [-2.991, 6.06, 23.901], [1.179, 7.44, 23.881], [-7.127, 4.66, 23.813]]}, "structure_relaxed_in_r2scan": {"lattice_angstrom": [[4.156, 8.311, 0.0], [-8.311, 4.156, 0.0], [2.328, 0.178, 39.591]], "species": ["Rh", "Rh", "Rh", "Bi", "Bi", "Bi", "Rh", "Rh", "Rh", "Bi", "Bi", "Bi", "Rh", "Bi", "Rh", "Rh", "Bi", "Bi", "In", "In", "In", "In", "In", "As", "As", "As", "As", "As", "Al", "Al", "Al", "Al", "Al", "As", "As", "As", "As", "As", "In", "In", "In", "In", "In", "As", "As", "As", "As", "As", "Al", "Al", "Al", "Al", "Al", "As", "As", "As", "As", "As", "In", "In", "In", "In", "In", "As", "As", "As", "As", "As", "Al", "Al", "Al", "Al", "Al", "As", "As", "As", "As", "As", "In", "In", "In", "In", "In", "As", "As", "As", "As", "As", "Al", "Al", "Al", "Al", "Al", "As", "As", "As", "As", "As", "In", "In", "In", "In", "In", "Bi", "Bi", "Bi", "Bi", "Bi", "Rh", "Rh", "Rh", "Rh", "Rh", "Bi", "Rh", "Rh", "Bi", "Bi", "Bi", "Bi", "Bi", "Rh", "Rh", "Rh", "Bi", "Bi", "Bi", "Rh", "Rh", "Rh", "Bi", "Bi", "Bi", "Rh", "Rh", "Rh", "Bi", "Bi", "Bi"], "cartesian_positions_angstrom": [[0.323, 2.682, -15.666], [-3.761, 8.299, -15.524], [0.362, 9.614, -15.595], [-2.281, 10.633, -15.466], [1.92, 5.016, -15.33], [-2.295, 3.67, -15.31], [-7.23, 4.613, -14.138], [1.234, 7.351, -14.093], [-3.049, 6.0, -14.102], [0.156, 2.788, -12.944], [0.312, 9.719, -12.86], [-3.754, 8.331, -12.76], [-2.295, 10.636, -12.731], [-0.7, 6.179, -12.532], [1.891, 4.929, -12.47], [-2.342, 3.819, -12.381], [-5.016, 4.721, -12.412], [3.396, 7.53, -12.359], [-6.134, 6.91, -10.538], [-2.107, 10.421, -10.187], [-2.086, 2.369, -10.204], [-2.183, 5.492, -10.099], [2.052, 5.887, -10.033], [0.12, 2.106, -8.764], [-4.236, 6.299, -8.665], [-0.01, 10.367, -8.586], [-0.085, 6.212, -8.557], [-4.14, 10.384, -8.51], [-4.216, 4.187, -7.281], [-4.108, 8.298, -7.206], [0.018, 0.07, -7.301], [0.006, 4.11, -7.256], [-0.001, 8.3, -7.23], [-6.255, 4.163, -5.898], [-6.223, 8.299, -5.897], [2.102, 8.322, -5.924], [-2.107, 4.155, -5.929], [-2.052, 8.31, -5.868], [-2.078, 10.389, -4.298], [-6.233, 6.233, -4.298], [2.078, 6.233, -4.298], [-2.078, 2.078, -4.298], [-2.078, 6.233, -4.298], [-4.156, 2.078, -2.695], [-4.156, 6.233, -2.695], [-4.156, 10.389, -2.695], [0.0, 2.078, -2.695], [0.0, 6.233, -2.695], [-4.156, 4.156, -1.348], [-4.156, 8.311, -1.348], [0.0, 0.0, -1.348], [0.0, 4.156, -1.348], [0.0, 8.311, -1.348], [-6.233, 4.156, 0.0], [-6.233, 8.311, 0.0], [2.078, 8.311, 0.0], [-2.078, 4.156, 0.0], [-2.078, 8.311, 0.0], [-2.078, 10.389, 1.603], [-6.233, 6.233, 1.603], [2.078, 6.233, 1.603], [-2.078, 2.078, 1.603], [-2.078, 6.233, 1.603], [-4.156, 2.078, 3.206], [-4.156, 6.233, 3.206], [-4.156, 10.389, 3.206], [0.0, 2.078, 3.206], [0.0, 6.233, 3.206], [-4.156, 4.156, 4.554], [-4.156, 8.311, 4.554], [0.0, 0.0, 4.554], [0.0, 4.156, 4.554], [0.0, 8.311, 4.554], [-6.239, 4.136, 5.902], [-6.234, 8.296, 5.906], [2.076, 8.312, 5.901], [-2.075, 4.166, 5.9], [-2.079, 8.305, 5.91], [-2.078, 2.09, 7.495], [2.076, 6.228, 7.496], [-6.247, 6.206, 7.508], [-2.116, 10.377, 7.523], [-2.057, 6.231, 7.526], [-4.168, 2.08, 9.084], [-4.157, 6.212, 9.095], [-0.016, 2.06, 9.11], [-4.194, 10.388, 9.142], [0.029, 6.212, 9.132], [-4.233, 8.278, 10.45], [0.049, 8.323, 10.429], [-4.175, 4.14, 10.449], [0.054, 4.122, 10.486], [4.092, 8.315, 10.503], [-2.082, 8.302, 11.676], [-2.069, 4.026, 11.774], [-6.261, 4.266, 11.804], [-6.221, 8.136, 11.93], [2.021, 8.345, 11.93], [-2.141, 6.187, 13.226], [-2.139, 10.406, 13.244], [2.053, 6.141, 13.482], [-1.734, 2.106, 13.684], [-6.4, 6.072, 13.851], [-3.978, 8.174, 15.194], [0.024, 4.685, 15.315], [-4.177, 3.725, 15.264], [3.837, 7.579, 15.48], [-0.371, 8.199, 15.605], [-2.178, 6.196, 15.816], [-0.025, 1.978, 15.675], [-2.157, 10.31, 15.825], [-5.216, 5.976, 16.341], [-4.35, 10.544, 17.922], [-1.853, 2.568, 17.737], [-0.367, 4.963, 17.961], [-4.504, 3.531, 17.966], [-5.926, 8.15, 17.922], [-7.007, 4.627, 18.145], [-3.04, 5.877, 18.332], [1.298, 7.239, 18.258], [-1.776, 9.443, 18.253], [-3.75, 8.263, 19.7], [0.608, 9.626, 19.546], [0.374, 2.718, 19.48], [-4.485, 3.63, 20.776], [-0.334, 5.004, 20.833], [-4.523, 10.637, 20.766], [-3.001, 5.98, 21.103], [1.15, 7.349, 21.045], [-7.096, 4.646, 21.023], [-5.672, 7.003, 21.184], [-1.416, 8.291, 21.334], [-1.399, 1.442, 21.198], [-2.238, 10.643, 22.44], [-2.205, 3.73, 22.501], [1.986, 5.156, 22.526], [-2.994, 6.038, 23.871], [1.186, 7.428, 23.861], [-7.138, 4.636, 23.814]]}}], "notes_on_the_results": {"notes": ["in cell 1 the two interfaces together are rich in the semiconductor's anions, as the search could choose among a face's endings and add atoms; a real contact with fewer to draw on could have another barrier", "in 1 of its 2 cells the two crystals have mixed, so the interface isn't abrupt: the barrier there is that of the mixed layer found, and not of the contact's own crystal and face, and the interface energy includes the heat of that reaction, as far as this thin cell and short search let it go", "the search could add or remove atoms at the chemical potentials given, as if from a reservoir, and the interface energy includes what that gained; had the two crystals been their only source, with pure elements left over or the alloy's proportions shifted, the same cells would give 0.86 J/m², or less if those elements reacted in turn", "along (001) this ordered alloy is a stack of pure planes, and the search tried only three of each face's four endings, so which parent compound's layer meets the contact, and a surplus of up to a plane, may come from that limit or from only a slight preference"]}, "run_times": ["structure search with the learned potential PET-MAD, 3 runs (111 to 139 atoms): 359 to 506 s each on 16 vCPUs (AMD EPYC, Intel Xeon).", "r²SCAN relaxation of a contact's cell in our DFT code, 2 runs (111 to 139 atoms): 90 to 141 s each on 16 vCPUs (AMD EPYC).", "r²SCAN single point of a contact's cell in our DFT code (111 atoms): 48 s on 16 vCPUs (AMD EPYC).", "r²SCAN single point of the bulk semiconductor in our DFT code (4 atoms): 5 s on 16 vCPUs (AMD EPYC).", "r²SCAN single points of the bulk references in our DFT code, 6 runs (1 to 4 atoms): 4 to 9 s each on 8 vCPUs (AMD EPYC, Intel Xeon).", "r²SCAN single points of the bulk references in our DFT code (1 atoms): 5 s on 16 vCPUs (AMD EPYC).", "r²SCAN single point of a contact's cell in our DFT code (139 atoms): 83 s on 32 vCPUs (AMD EPYC)."]}